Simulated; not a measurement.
{"formula": "BiSbO4", "space_group": "C2/c", "property": "the electronic and static permittivities, Born charges and optical vibrations at Γ", "method": {"name": "the dielectric response, starting from the crystal as relaxed in PBEsol", "program": "our DFT code", "run_in": "PBEsol", "as_run": ["Our DFT code calculated the response to a field and the vibrations at Γ by perturbation theory in PBEsol, for the relaxed crystal. The k-mesh may be coarse for the vibrations. It wasn't refined further, since a small error in their forces would change the static permittivity by under 4%."], "by_quantity": ["birefringence: PBEsol, of the electrons alone, at long wavelengths; in size", "refractive index: PBEsol, of the electrons alone, at long wavelengths"], "in_general": "Perturbation theory gives the electronic permittivity and, except in most magnets, the Born charges. Where it can't take the ground state's functional, another stands in. Harmonic vibrations give the ions' part. Against measurements, r²SCAN's electronic permittivity was typically 5% off (HSE06's 2%), at worst 31% high or 66% low, and the top frequency 3%. Across 120 crystals, r²SCAN's static permittivity was typically 4% off below 20, and 21% above. Our DFT code gives the electrons' response and force constants. A repeat uses VASP. Our own scripts take slopes where runs give only forces or Berry phases, impose symmetry and sum rules, find the modes, and apply Gonze and Lee's formulas."}, "caution": "Some of these results are doubtful; see the notes after them.", "values": {"electronic_permittivity": 5.63, "static_permittivity": 22.3, "refractive_index": 2.372, "birefringence": 0.122, "lowest_optical_vibration_at_Γ_in_cm⁻¹": 56, "highest_vibration_at_Γ_without_the_longitudinal_shift_in_cm⁻¹": 733, "highest_vibration_at_Γ_with_the_longitudinal_shift_in_cm⁻¹": 733}, "structure": {"cell": {"a": 11.998, "b": 4.934, "c": 5.501, "beta": 105.59}, "sites": [["Bi", "4e", 0, 0.2434, 0.25], ["Sb", "4c", 0.25, 0.25, 0], ["O", "8f", 0.0957, 0.0918, 0.9634], ["O", "8f", 0.1845, 0.456, 0.6765]], "relaxed_in": "PBEsol", "starting_structure": "a measured one from the Crystallography Open Database"}, "notes_on_the_results": {"notes": ["Our DFT code calculated the response to a field and the vibrations at Γ by perturbation theory in PBEsol, for the relaxed crystal. The k-mesh may be coarse for the vibrations. It wasn't refined further, since a small error in their forces would change the static permittivity by under 4%.", "Electronic permittivity ε∞, with the ions held: 5.37 along b, and from 5.55 to 5.96 in the plane of a and c, with a mean of 5.63. Well below the gap and above the vibrations, the mean gives a refractive index of 2.372, and the birefringence is 0.122.", "Born charges in e, as means over directions: Bi +4.53 (principal values +4.20, +4.36 and +5.03), Sb +5.28 (principal values +4.53, +5.57 and +5.72), O1 −2.50 (principal values −3.41, −2.80 and −1.30), O2 −2.40 (principal values −3.19, −2.26 and −1.75).", "Static permittivity, with the ions free and the cell held: 16.9 along b, and from 22.9 to 27.2 in the plane of a and c, with a mean of 22.3. Of the 16.7 that the ions add to the mean, 3.79 comes from the vibration at 151 cm⁻¹ (kinetic energy 45% O, 34% Bi and 21% Sb), 2.84 from that at 73 cm⁻¹ (44% Bi, 39% Sb and 18% O) and 2.60 from that at 240 cm⁻¹ (81% O and 19% Sb). The polar vibrations' mean frequency, weighted by what each adds and taken over inverse squares, is 138 cm⁻¹.", "Optical vibrations at Γ, without the longitudinal shift, run from 56 to 733 cm⁻¹, and number 33. The lowest one's kinetic energy is 99% Bi, and the highest one's 100% O. With the field that a long polar wave brings, the polar vibrations reach 716 cm⁻¹ at most, so the highest frequency is still the 733 of one that isn't polar."]}, "run_times": {"this_calculation": ["Our DFT code, PBEsol DFPT Γ-point phonons, permittivity and Born charges with their ground state (12 atoms, 100 k-points, 100-point k-mesh for the density and further k-points of its own for the field's response): 27 s on 16 vCPUs (Intel Xeon)."]}}